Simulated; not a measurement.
{"formula": "Ag3PO4", "space_group": "P-43n", "property": "relaxed structure and ground state", "method": {"name": "optB88-vdW", "program": "VASP 6.6.1", "in_general": "The crystal is relaxed with density functional theory in VASP, a plane-wave PAW code, using optB88-vdW, a nonlocal van der Waals functional, with spin. DFT starts from a learned potential's guess (PET-MAD or PET-OMat) where that lies near the starting structure, and from the starting structure too where the guess goes far. A few collinear magnetic orders are tried wherever a moment survives, and the relaxation keeps the starting symmetry unless such an order lowers it. All this is at 0 K, for perfectly ordered crystals, without zero-point energy, spin–orbit coupling or a Hubbard U. VASP gives the energies, forces and stresses, and our own optimiser moves the atoms and the cell, with the stress corrected for the finite cutoff."}, "values": {"volume_Å3_per_atom": 13.9, "density_g_per_cm3": 6.25, "formation_energy_eV_per_atom": -1.179, "band_gap_eV": 0.2, "least_direct_gap_eV": 0.32, "magnetic_order": "none"}, "structure": {"cell": {"a": 6.058}, "sites": [["Ag", "6c", 0.25, 0.5, 0], ["P", "2a", 0, 0, 0], ["O", "8e", 0.1492, 0.1492, 0.1492]], "relaxed_in": "optB88-vdW", "starting_structure": "a measured one from the Crystallography Open Database", "before_relaxation": {"space_group": "P-43n", "cell": {"a": 6.026}, "sites": [["Ag", "6c", 0.25, 0.5, 0], ["P", "2a", 0, 0, 0], ["O", "8e", 0.1486, 0.1486, 0.1486]]}}, "measured": ["Measured at an unlisted temperature: a = 6.026 Å (Masse et al., Zeitschrift für Kristallographie 144, 76, 1976; COD 1007043). The relaxed volume is 1.6% larger. In the measured cell, the relaxed fractional coordinates put every atom within 0.01 Å of its measured place."], "notes_on_the_results": {"notes": ["Relaxed Ag₃PO₄: space group P-43n, 16 atoms in the primitive cell, 13.90 Å³ per atom, 6.25 g/cm³", "Neighbours: Ag has 4 O at 2.39 Å and 2 Ag at 3.03 Å [AgO₄, with angles of 94 and 150°]. P has 4 O at 1.57 Å. O has 1 P at 1.57 Å and 3 Ag at 2.39 Å.", "Formation energy: −1.179 eV per atom, from fcc Ag (space group Fm-3m), black P (space group Cmce; measured enthalpies start from red P or else from white P, which lies higher) and O₂ molecules.", "Magnetism: no moments. No lower state came from starting with parallel or opposed spins.", "Band gap (optB88-vdW): 0.20 eV, indirect, from M to Γ. The least direct gap is 0.32 eV, at Γ."]}, "run_times": {"this_calculation": ["VASP, optB88-vdW single point, 5 runs (16 atoms): from 16 s (3×3×3 k-mesh, spin-polarised, light settings) to 2.5 min (5×5×5 k-mesh) on 32 vCPUs (AMD EPYC), summing to 5.3 min.", "The learned potential PET-OMat, finite-difference Hessian to precondition DFT's relaxation (16 atoms): 9 s on 4 vCPUs (AMD EPYC).", "VASP, optB88-vdW relaxation (16 atoms, 54 k-points, 3 steps): 2.6 min on 32 vCPUs (AMD EPYC).", "VASP, optB88-vdW single point with band energies (16 atoms, 5×5×5 k-mesh, bands at 42 k-points): 89 s on 32 vCPUs (AMD EPYC).", "Together these used 5.0 vCPU-hours."]}}